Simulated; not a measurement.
{"formula": "Ac3Ni2MnO9", "space_group": "P-3m1", "property": "plasma frequency and Fermi velocity", "method": {"name": "r²SCAN+U (U = 2.4 eV on Ni and 1.7 eV on Mn)", "program": "The DFT code and BoltzTraP2 26.3.1", "known_error": "In our tests on 28 metals, its plasma frequencies missed the measured ones by 13% in the median and were mostly too high, most of all in the magnets Fe and FeSn, at 1.7 and 2.6 times the measured."}, "notes": ["BoltzTraP2 interpolated the bands from 394 irreducible k-points. The sums over the Fermi surface are at 300 K, without spin–orbit coupling. The plasma frequency is Drude's, unscreened. All electrons are taken to have one mean free path λ, which isn't calculated. Correlations that make electrons heavier are left out.", "These figures depend on the U, and this method can leave a real Mott insulator metallic.", "These are the figures of the magnetic order that is given, and can change much with that order.", "The remaining notes are on the crystal's structure and ground state.", "r²SCAN+U can choose the wrong magnetic order, or give one to a crystal that really has none."], "caution": "The crystal's structure or ground state is in some doubt; see the notes after the results.", "structure": {"cell": {"a": 5.541, "c": 6.801}, "sites": [["Ni", "2d", "1/3", "2/3", 0.3316], ["Mn", "1a", 0, 0, 0], ["Ac", "1b", 0, 0, 0.5], ["Ac", "2d", "1/3", "2/3", 0.8274], ["O", "3f", 0.5, 0, 0.5], ["O", "6i", 0.1625, 0.8375, 0.1619]], "relaxed_in": "r²SCAN+U (U = 2.4 eV on Ni and 1.7 eV on Mn)", "starting_structure": "a calculated one from the Alexandria database"}, "values": {"plasma_frequency_eV": 1.37, "rms_fermi_velocity_1e5_m_per_s": 3.72, "resistivity_times_mean_free_path_1e-16_ohm_m2": 105, "lowest_plasma_frequency_eV": 1.21, "highest_plasma_frequency_eV": 1.45, "resistivity_times_mean_free_path_along_best_axis_1e-16_ohm_m2": 98.0, "resistivity_times_mean_free_path_along_worst_axis_1e-16_ohm_m2": 121, "spin_polarisation_of_current_percent": 100}, "ground_state": {"method": "r²SCAN+U", "program": "dft", "energy_above_hull_meV_per_atom": 9, "magnetic_order": "ferromagnetic"}, "notes_on_the_results": {"notes": ["The plasma frequency is 1.45 eV in the ab plane and 1.21 along c, with a root mean square of 1.37.", "The resistivity times λ is 98.0 × 10⁻¹⁶ Ω m² in the ab plane and 121 along c, with a harmonic mean of 105.", "The mean plasma frequency is 1.37 eV for the majority spin and 0.00 eV for the minority spin, which add in squares. In these sums the two spins have 0.06 and 0.00 states per eV and atom. With one relaxation time, the current's spin polarisation is 100%, in favour of the majority spin.", "The remaining notes are on the crystal's structure and ground state.", "The crystal comes out as a metal with its U, which suits insulators: a U favours moments, and an order of charges or orbitals that would open a gap can be missed."]}, "run_times": {"this_property": ["r²SCAN+U single point with band energies, 5 runs (15 atoms, 486 k-points, spin-polarised): from 35 s (bands at 320 k-points) to 1.8 min (bands at 394 k-points) on 16 vCPUs, summing to 6.1 min.", "BoltzTraP2, band interpolation and Boltzmann transport, 3 runs (15 atoms, 2 bands): from 2 s (60 irreducible k-points) to 2 s (394 irreducible k-points) on 4 vCPUs, summing to 6 s.", "Together these used 99 vCPU-minutes."]}}